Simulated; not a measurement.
{"formula": "KB3N2H12", "space_group": "Cmcm", "property": "point defect", "of": {"defect": "N vacancy"}, "method": {"name": "r²SCAN supercell at one k-point, searched from several starting structures in PBEsol, corrected for its size, and set against HSE06's band edges", "program": "VASP 6.6.1, with our DFT code for the band edges and the permittivity, and pydefect 0.10.1 for the correction", "known_error": "Seven anion vacancies' levels were 0.6 eV from measured ones on average; formation energies were 0.5 eV off for Schottky and Frenkel pairs, nearly all in halides, and a like calculation of neutral oxygen vacancies was 0.8 eV off."}, "notes": ["The remaining notes are on the crystal's structure and ground state.", "The gap in r²SCAN is typically 20 to 30% too narrow, by our tests."], "caution": "Some of these results are doubtful; see the notes after them.", "structure": {"cell": {"a": 5.132, "b": 7.313, "c": 19.092}, "sites": [["K", "4a", 0, 0, 0], ["B", "4c", 0, 0.273, 0.25], ["B", "8f", 0, 0.2678, 0.1132], ["N", "8f", 0, 0.3925, 0.1811], ["H", "8f", 0, 0.1068, 0.1303], ["H", "8g", 0.1967, 0.1813, 0.25], ["H", "16h", 0.157, 0.4777, 0.1804], ["H", "16h", 0.195, 0.2956, 0.0779]], "relaxed_in": "r²SCAN", "starting_structure": "a measured one from the Crystallography Open Database"}, "values": {"stable_charges": null, "transition_levels": null, "formation_energy_with_fermi_level_at_valence_band_top_eV": null, "formation_energy_with_fermi_level_in_mid_gap_eV": null}, "ground_state": {"method": "r²SCAN", "program": "our DFT code", "energy_above_hull_meV_per_atom": 67, "magnetic_order": "none"}, "notes_on_the_results": {"notes": ["By its imaginary polar vibration the perfect crystal would distort at 0 K, and these numbers are for the undistorted form.", "Charges from +3 to −1 were calculated, in a supercell of 144 atoms whose images lie 8.9 Å apart. There, at one mean-value k-point, away from Γ, VASP relaxed 14 defect structures with PBEsol, and then, with r²SCAN, the best at each charge that the defect held. A relaxation stops, often at its first step in the second functional, once it is predicted to gain under 4 meV more in the first or 8 meV in the second, and that gain is counted. One that runs out of steps may have up to 50 meV left. The size correction (after Kumagai and Oba) uses a static permittivity taken as 3 to 24 by axis. In our DFT code's perturbation theory with r²SCAN a polar vibration is imaginary, at 194i cm⁻¹, so the crystal has no static permittivity of its own, and that vibration is taken as real and very soft.", "In our DFT code's perturbation theory with r²SCAN a polar vibration at Γ is imaginary, at 194i cm⁻¹, so the crystal would distort, unless zero-point motion or heat holds it. The numbers below are for its undistorted form, and may include some of that distortion's gain. Any correction for the cell's size uses a stand-in for its permittivity. So they are printed only as calculated, and, whatever is said below, none counts as a value.", "The band edges are HSE06's, by our DFT code, 6.7 eV apart. Aligned by the mean electrostatic potential, HSE06's valence-band top lies 0.60 eV below r²SCAN's, and its conduction-band bottom 0.31 eV above r²SCAN's, whose gap is 5.81 eV with the supercell's settings. Unless it is said below, a deep level stays put while those edges move, so its depth changes by that edge's shift.", "The defect's levels aren't settled, since at a charge of +3 a run didn't finish or didn't settle, and at a charge of +1, 0 and −1 the whole cell rearranged. Started from the same rearrangement, the perfect supercell falls by 1.66 eV in PBEsol, so at the search's rough settings the crystal itself isn't stable.", "The study goes on without counting those runs of the defect, so none of the numbers below is settled. That leaves no calculated state at a charge of +3, 0 and −1, though one there may be stable. It may lie far lower, so any formation energy below may be far too high, and any charge beyond those that were calculated is a guess. As the Fermi level rises through the gap, the defect's charge goes from +1 to 0. (+1/0) isn't settled: at a charge of 0, a state that holds its electron may be missing. It isn't known whether the defect can turn negative.", "At a charge of +1, its 2 nearest H (at first 1.02 Å away) move about 0.35 Å inwards, and two H have formed a bond of 0.86 Å.", "Formation energy, not settled: 1.17 eV with the Fermi level in mid-gap (−2.19 eV at the valence-band top and 4.29 eV or less at the conduction-band bottom), with a chemical potential, counted from the element at 0 K, of −2.24 eV for N, in equilibrium with solid BN from the Materials Project, solid KBH₄ from the Materials Project and solid K₂B₁₂H₁₂ from the Materials Project. By these energies the crystal can't form from H₂ and N₂ at 1000 K and 1 bar (−0.71 eV for H and −1.03 eV for N), so, of the growths that its competing phases allow, the one that needs the least of those gases is taken, whether or not it is the best. Under the conditions that favour it least, it costs 0.88 eV more. Where the energy is below zero, the defect would form until it had moved the Fermi level. These energies put the crystal 67 meV per atom above its competing phases of other formulas, so it is taken as level with them, which narrows the chemical potentials' range or fixes them.", "At a charge of +3, +1, 0 and −1 at least one starting structure didn't settle, or rearranged the whole cell, and is left out. Not every starting structure settled in the search for a distortion that traps an electron at a charge of +1, so a lower state at a charge of 0 may have been missed.", "These further numbers aren't settled. States at a charge of +1, 0 and −1 aren't counted, since the whole cell rearranged. If they are counted, then by r²SCAN's own states, at +1, 0 and −1, (+1/−1) lies 3.03 eV above the valence-band top, the metastable (+1/0) lies 1.49 eV below the conduction-band bottom and the uncounted state at a charge of 0 misses being stable by 2.20 eV. A rearranged cell's energy may include the 1.66 eV that the perfect supercell gains too. The formation energy in mid-gap is then −1.95 eV, under the conditions of growth that favour the defect most. At a charge of 0 the search for a trapped electron found one that is bound by 4.66 eV, but without the electron that structure didn't settle. The distortion that traps the electron costs 1.08 eV, so that its light would peak at 0.97 eV.", "The remaining notes are on the crystal's structure and ground state.", "Its volume ends 7% larger and its cell's a ends 9% longer than in the measured structure from which it began, which is beyond the usual error."]}, "run_times": {"this_property": ["Our DFT code, r²SCAN single point (36 atoms, 32 k-points): 6 s on 4 vCPUs (AMD EPYC).", "Our DFT code, HSE06 single point with band energies (36 atoms, 21 k-points, bands at 2 k-points): 46 s on 16 vCPUs (AMD EPYC).", "Our DFT code, r²SCAN single point with band energies (36 atoms, 60 k-points, bands at 4 k-points): 5 s on 16 vCPUs (AMD EPYC).", "Our DFT code, r²SCAN DFPT Γ-point phonons, permittivity and Born charges with their ground state (36 atoms, 32 k-points, further k-points of its own for the field's response): 48 s on 16 vCPUs (AMD EPYC).", "pydefect, finite-size charge corrections, 34 runs: 3 to 10 s each on 4 vCPUs (AMD EPYC), summing to 2.5 min.", "Its runs, timed or not, include those on the perfect crystal, and any on an element, but not those behind its hull of competing phases."]}}